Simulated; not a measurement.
{"material": "monolayer GeSe on Fe(110)", "family": "contacts to monolayer semiconductors", "design": {"channel": "GeSe", "contact": "Fe", "face": null}, "method": "r²SCAN+rVV10 with PAW at 420 eV and 0.1 eV of Gaussian smearing relaxes one sheet on a slab at least 6.5 Å thick, from a structure that the learned potential PET-MAD has chosen and relaxed. A metal's values are the mean of two thicknesses. The free sheet's band edges are HSE06's, with spin–orbit shifts from r²SCAN in VASP.", "check_against_measurements": {"summary": "Against published spectra of 18 monolayers on clean conductors (such as those of Bruix et al.), hole barriers were 0.20 eV off (root mean square, and 0.64 at worst), and the change from one channel to another 0.13 eV off, while three monolayer transistors' electron barriers (Xing et al. and Liu et al.) were 0.16 to 0.63 eV under the calculated ones. The change from one contact to another is much less sure: in those spectra it was 0.23 eV off, no better than predicting no change (0.20), and in devices, mostly of thicker flakes that were calculated as one sheet, it was 0.34 eV off against 0.42, a gain that rests on one laboratory's series, with only 5 of 14 large calculated changes measured at half their size or more. One more measured contact gave no result, as its relaxation didn't settle. A later comparison, with one spectrum each of MoSSe, WSSe, PtTe₂, phosphorene, arsenene and PbI₂ (such as that of Sakano et al.), was worse: their hole barriers were 0.38 eV off (0.73 for phosphorene), and a change of channel 0.41 eV, against 0.73 for predicting none. Beyond those, only the dichalcogenides of Mo and W, PtSe₂, InSe and GaSe were compared. The other properties, the metallic compounds and most of the other contacts weren't.", "properties": {"electron barrier": {"bar": "missed, with an error of 0.23 eV in a change of contact in spectra, against 0.20 for predicting no change, though it met the bar in devices and, over all the spectra, for a change of channel", "least_change_taken_as_resolved": "0.45 eV"}, "hole barrier": {"bar": "missed, with an error of 0.23 eV in a change of contact in spectra, against 0.20 for predicting no change, though it met the bar in devices and, over all the spectra, for a change of channel", "least_change_taken_as_resolved": "0.45 eV"}}, "failed": {"a barrier's change between two contacts, against spectra": "an error in a change of 0.23 eV, against a bar of 0.40 and 0.20 for predicting no change, though it beat that against devices"}}, "no_result": "The atoms were still rearranging after 58 steps of relaxation.", "run_times": ["starting structure from the learned potential PET-MAD, 2 runs (76 to 88 atoms): 116 to 133 s each on 16 vCPUs (AMD EPYC).", "r²SCAN+rVV10 relaxation in our DFT code, 5 runs (76 to 88 atoms): 2,670 to 5,595 s each on 60 vCPUs (AMD EPYC, Intel Xeon)."]}